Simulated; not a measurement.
{"formula": "RbNa2Np2O7", "space_group": "P-1", "property": "Bader charges", "method": {"name": "r²SCAN+U (U = 1 eV on Np), with Bader's analysis of the density", "program": "our DFT code", "known_error": "In our tests on over 100 crystals, our DFT code's and VASP's mean charges of an element differed by 0.01 e in the median, and by about 0.3 e at most, in perchlorates, where our DFT code's match a calculation with all the electrons."}, "notes": ["Sites are numbered by element in the order of the structure's list, and are given only where an element's atoms differ by 0.05 e or more.", "A Bader charge is not an oxidation state: in a salt it's usually smaller, and in an alloy it also counts how the atoms share the space.", "Our own script averages the atoms' charges, and gives any maximum of the density on a bond between two like atoms of a non-metal or metalloid to those atoms.", "The values leave out spin–orbit coupling.", "The remaining notes are on the crystal's structure and ground state.", "The ground state's moments on neptunium are the spins alone, without the orbital moments that spin–orbit coupling brings. The real moments on neptunium, and their order, may be quite different, or they may vanish.", "With spin–orbit coupling a gap in r²SCAN+U is usually too narrow, so it needn't be nearer the real one than the gap without.", "r²SCAN+U can choose the wrong magnetic order, or give one to a crystal that really has none.", "With a U, an order of the f orbitals can distort a crystal far more than it really does."], "caution": "The crystal's structure or ground state is in some doubt; see the notes after the results.", "values": {"mean_charges_e": {"Rb": 0.85, "Na": 0.88, "Np": 2.76, "O": -1.16}, "charges_of_unlike_sites_e": {"Np1": 2.81, "Np2": 2.7, "O1": -1.21, "O2": -1.15, "O3": -1.16, "O4": -1.12, "O5": -1.15, "O6": -1.16, "O7": -1.16}, "mean_basin_volumes_Å3": {"Rb": 22.3, "Na": 8.3, "Np": 14.9, "O": 16.3}}, "structure": {"cell": {"a": 6.128, "b": 6.133, "c": 10.179, "alpha": 89.78, "beta": 72.71, "gamma": 89.94}, "sites": [["Rb", "2i", 0.2497, 0.2498, 0.0001], ["Na", "2i", 0.2464, 0.0001, 0.4995], ["Na", "2i", 0.2469, 0.4996, 0.4994], ["Np", "2i", 0.1383, 0.7501, 0.2232], ["Np", "2i", 0.3598, 0.7499, 0.7802], ["O", "2i", 0.0353, 0.7501, 0.4282], ["O", "2i", 0.0968, 0.4856, 0.7793], ["O", "2i", 0.099, 0.0116, 0.7798], ["O", "2i", 0.2571, 0.7509, 0.9852], ["O", "2i", 0.3754, 0.9861, 0.2215], ["O", "2i", 0.3776, 0.5117, 0.2222], ["O", "2i", 0.4596, 0.749, 0.5817]], "relaxed_in": "r²SCAN+U (U = 1 eV on Np)", "starting_structure": "a calculated one from the Alexandria database"}, "ground_state": {"method": "r²SCAN+U", "program": "our DFT code", "energy_above_hull_meV_per_atom": 50, "magnetic_order": "antiferromagnetic", "kind_of_order_is_decided_in_this_method": false}, "notes_on_the_results": {"notes": ["The remaining notes are on the crystal's structure and ground state.", "The crystal's structure is within 0.1 Å of space group Cmcm.", "The crystal's relaxation began in space group I4/mmm with 12 atoms in the primitive cell, and didn't keep that symmetry.", "The magnetic order is undecided, since the lowest states are too close to rank with confidence.", "The gap depends on the order: in r²SCAN+U and on the same k-points, another state, with a net moment of 1.0 μB per formula unit, has a gap that is 0.09 eV wider."]}, "run_times": {"this_property": ["Our DFT code, r²SCAN+U single point with Bader charges (24 atoms, 96 k-points, spin-polarised): 3.4 min on 16 vCPUs (Intel Xeon)."]}}